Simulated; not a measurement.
{"formula": "Sr2Pd3CuZn4", "space_group": "P-4m2", "property": "relaxed structure and formation energy", "method": {"name": "r²SCAN", "program": "dft", "known_error": "On alloys and other crystals with few anions or none in our tests, it missed measured formation enthalpies by 0.05 eV per atom and volumes by 1.5% on average. Its competing phases and elements may have used any of our builds. Put on one zero, their energies agreed within 0.13 meV per atom in nine of ten, but about one magnetic run in fifty ended in another state."}, "notes": ["A learned potential took the relaxation's first steps, and DFT finished it. No distortion of lower symmetry was looked for, except any that an order of spins or orbitals brings, so the crystal may be unstable against one.", "The hull is built from a list of measured and predicted phases of these elements, in the same method. Most of those were relaxed by a learned potential and then loosely by DFT, which in a few left the potential's cell as it was.", "In our tests the cohesive energies of 22 transition metals missed by 0.4 eV per atom on average, and a compound carries its elements' errors in proportion.", "The states at the Fermi level are averaged over about 0.1 eV.", "A label such as Pd1 counts that element's sites, in the structure's order.", "Our list of phases has no other structure of this formula, so none was compared."], "structure": {"cell": {"a": 4.381, "c": 10.168}, "sites": [["Sr", "2g", 0, 0.5, 0.2456], ["Pd", "1a", 0, 0, 0], ["Pd", "2g", 0, 0.5, 0.628], ["Cu", "1b", 0.5, 0.5, 0], ["Zn", "1c", 0.5, 0.5, 0.5], ["Zn", "1d", 0, 0, 0.5], ["Zn", "2g", 0, 0.5, 0.8785]], "relaxed_in": "r²SCAN", "before_relaxation": {"source": "a calculated one from the Alexandria database", "space_group": "P-4m2", "cell": {"a": 4.471, "c": 10.164}, "sites": [["Sr", "2g", 0, 0.5, 0.2443], ["Pd", "1a", 0, 0, 0], ["Pd", "2g", 0, 0.5, 0.6275], ["Cu", "1b", 0.5, 0.5, 0], ["Zn", "1c", 0.5, 0.5, 0.5], ["Zn", "1d", 0, 0, 0.5], ["Zn", "2g", 0, 0.5, 0.88]]}}, "values": {"formation_energy_eV_per_atom": -0.471, "energy_above_hull_meV_per_atom": 38, "cohesive_energy_eV_per_atom": 3.04, "band_gap_eV": 0.0, "states_at_fermi_level_per_eV_per_atom": 0.36, "unenhanced_sommerfeld_coefficient_mJ_per_K2_per_mol_of_atoms": 0.85, "density_g_per_cm3": 6.97, "volume_Å3_per_atom": 19.51, "magnetic_order": "none", "dimensions_of_bonding": 3, "is_polar": false, "nearest_neighbours_Å": {"Cu–Zn": 2.51, "Pd–Zn": 2.51, "Sr–Pd": 3.32}, "neighbours": {"Sr": "6 Pd (2 at 3.32 and 4 at 3.35 Å), 2 Cu at 3.32 Å and 8 Zn (4 at 3.34 and 4 at 3.39 Å)", "Pd1": "4 Zn at 2.51 Å, 4 Cu at 3.10 Å and 4 Sr at 3.32 Å [distorted cuboctahedron]", "Pd2": "5 Zn at 2.55 Å and 4 Sr at 3.35 Å", "Cu": "4 Zn at 2.51 Å, 4 Pd at 3.10 Å and 4 Sr at 3.32 Å [distorted cuboctahedron]", "Zn1 and Zn2": "4 Pd at 2.55 Å, 4 Zn at 3.10 Å and 4 Sr at 3.39 Å", "Zn3": "3 Pd (2 at 2.51 and 1 at 2.55 Å), 2 Cu at 2.51 Å and 4 Sr at 3.34 Å"}, "lowest_mixture_of_other_formulas": [{"formula": "SrPd2Zn3", "space_group": "P6/mmm", "share_of_atoms": 0.615, "formation_energy_eV_per_atom": -0.561, "structure_is_by_analogy": true}, {"formula": "SrPdZn", "space_group": "P6_3/mmc", "share_of_atoms": 0.262, "formation_energy_eV_per_atom": -0.573, "structure_is_from": "Alexandria"}, {"formula": "SrCu13", "space_group": "Fm-3c", "share_of_atoms": 0.108, "formation_energy_eV_per_atom": -0.031, "structure_is_by_analogy": true}, {"formula": "SrPd3Zn2", "space_group": "P6/mmm", "share_of_atoms": 0.015, "formation_energy_eV_per_atom": -0.676, "structure_is_from": "Alexandria"}], "energy_above_that_mixture_meV_per_atom": 38}, "notes_on_the_results": {"notes": ["The formation energy is relative to fcc Sr (ferromagnetic in r²SCAN, unlike the real metal; the moments lower that metal by about 8 meV per Sr atom), fcc Pd (ferromagnetic in r²SCAN, unlike the real metal; the moments lower that metal by about 10 meV per Pd atom), fcc Cu and hcp Zn.", "No lower state came from starting with parallel spins."]}, "run_times": {"relaxation_and_ground_state": ["The learned potential PET-MAD, first guess at the structure, which DFT may not use (10 atoms): 12 s on 4 vCPUs (AMD EPYC).", "r²SCAN single point, 5 runs (10 atoms): from 12 s (64 k-points, spin-polarised) to 25 s (192 k-points, spin-polarised, light settings) on 4 vCPUs (AMD EPYC), summing to 98 s.", "r²SCAN relaxation (10 atoms, 196 k-points, 5 steps): 30 s on 4 vCPUs (AMD EPYC).", "r²SCAN single point with band energies (10 atoms, 256 k-points, bands at 115 k-points): 16 s on 16 vCPUs (AMD EPYC).", "Together these used 14 vCPU-minutes."]}}